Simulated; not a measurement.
{"formula": "C3H3KN10O2", "space_group": "P-1", "property": "orbital make-up of the electronic states", "method": {"name": "r²SCAN+rVV10, with Löwdin's projections of the states", "program": "our DFT code", "known_error": "In our tests on 61 crystals, our DFT code and VASP agreed within 0.05 eV on a centre and 1 point on a share nine times in ten, but another choice of orbitals often changes a share by 10 to 60% of itself, and typically moves a centre by 0.1 eV, or by 0.3 for an early metal's d and 0.7 for a metal's p."}, "notes": ["Our DFT code projects the states on free atoms' orbitals, made orthogonal by Löwdin's method, and our own script averages over energy, so counts and shares are approximate.", "A shell's centre is the mean energy of the middle 80% of its filled states, over all its element's atoms, and its marks are the means around their 10% and 90% points. Its count includes its share of the bonds, so a formally empty shell has one too.", "Energies are from the valence-band top, and states are counted down to −12 eV, or −17 for K 3p. A shell may have gaps between its marks, so its centre is a mean and needn't be a level. Weight in a distant band can pull a mark far out, and the centre too.", "The shares of the highest filled and the lowest empty state are means over any states that are degenerate with them. Those within 0.3 eV can differ, since a flatter band nearby can outweigh that state.", "The rest of the states lies in shells that aren't named, such as most elements' outer s, or in no orbital, as between the atoms. Most metals' empty p shells aren't projected on, so their neighbours' counts and shares take in part of that weight.", "The remaining notes are on the crystal's structure and ground state.", "The gap in r²SCAN+rVV10 is typically 20 to 30% too narrow, by our tests."], "caution": "Some of these results are doubtful; see the notes after them.", "structure": {"cell": {"a": 5.351, "b": 7.669, "c": 11.424, "alpha": 97.29, "beta": 103.4, "gamma": 109.77}, "sites": [["K", "2i", 0.1589, 0.3338, 0.4215], ["C", "2i", 0.2794, 0.2765, 0.9195], ["C", "2i", 0.3975, 0.8226, 0.2996], ["C", "2i", 0.4766, 0.1971, 0.7963], ["O", "2i", 0.3118, 0.5739, 0.6534], ["O", "2i", 0.2635, 0.075, 0.2446], ["N", "2i", 0.0225, 0.3194, 0.1526], ["N", "2i", 0.0857, 0.3345, 0.0658], ["N", "2i", 0.136, 0.3714, 0.9696], ["N", "2i", 0.1771, 0.9369, 0.4067], ["N", "2i", 0.2307, 0.8001, 0.4516], ["N", "2i", 0.2809, 0.953, 0.3113], ["N", "2i", 0.3654, 0.7259, 0.388], ["N", "2i", 0.3569, 0.146, 0.9653], ["N", "2i", 0.348, 0.3148, 0.8164], ["N", "2i", 0.4817, 0.0962, 0.8841], ["H", "2i", 0.3175, 0.4928, 0.7127], ["H", "2i", 0.45, 0.7004, 0.6973], ["H", "2i", 0.4319, 0.0034, 0.1052]], "relaxed_in": "r²SCAN+rVV10", "starting_structure": "a calculated one from the Materials Cloud three-dimensional crystals database, as copied in the data set Massive Atomic Diversity"}, "values": {"filled_shells": {"K 3p": {"electrons_per_atom": 6.0, "centre_eV": -11.77, "lower_mark_eV": -11.9, "upper_mark_eV": -11.5}, "C 2p": {"electrons_per_atom": 2.0, "centre_eV": -6.1, "lower_mark_eV": -10.8, "upper_mark_eV": -1.4}, "O 2p": {"electrons_per_atom": 4.8, "centre_eV": -3.48, "lower_mark_eV": -7.7, "upper_mark_eV": -0.7}, "N 2p": {"electrons_per_atom": 3.1, "centre_eV": -5.04, "lower_mark_eV": -9.5, "upper_mark_eV": -1.4}, "H 1s": {"electrons_per_atom": 0.4, "centre_eV": -7.51, "lower_mark_eV": -9.7, "upper_mark_eV": -4.2}}, "shares_within_0.3_eV_of_the_valence_band_top_percent": {"N 2p": 45, "O 2p": 40, "C 2p": 13, "the rest": 2}, "shares_within_0.3_eV_of_the_conduction_band_bottom_percent": {"N 2p": 76, "C 2p": 14, "O 2p": 3, "the rest": 7}, "shares_of_the_highest_filled_state_percent": {"O 2p": 44, "N 2p": 42, "C 2p": 12, "the rest": 1}, "shares_of_the_lowest_empty_state_percent": {"N 2p": 78, "C 2p": 13, "O 2p": 2, "H 1s": 1, "the rest": 6}}, "ground_state": {"method": "r²SCAN+rVV10", "program": "our DFT code", "energy_above_hull_meV_per_atom": 392, "magnetic_order": "none"}, "notes_on_the_results": {"notes": ["What a shell has below the lowest energy that is counted, as in the 2s bands of N, O and F, is left out, so its count can be short. That limit may run through a band here, so the marks and centres of C 2p may depend on it.", "The highest energy at which K 3p holds most of the states is −11.65 eV, and the next band begins 0.15 eV above that."]}, "run_times": {"this_property": ["Our DFT code, r²SCAN+rVV10 single point with density of states (38 atoms, 60 k-points, 480-point k-mesh for the density of states): 88 s on 16 vCPUs (AMD EPYC)."]}}